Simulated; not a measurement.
{"formula": "Sc3Hf", "space_group": "Imm2", "property": "orbital make-up of the electronic states", "method": {"name": "r²SCAN, with Löwdin's projections of the states", "program": "our DFT code", "known_error": "In our tests on 61 crystals, our DFT code and VASP agreed within 0.05 eV on a centre and 1 point on a share nine times in ten, but another choice of orbitals often changes a share by 10 to 60% of itself, and typically moves a centre by 0.1 eV, or by 0.3 for an early metal's d and 0.7 for a metal's p."}, "notes": ["Our DFT code projects the states on free atoms' orbitals, made orthogonal by Löwdin's method, and our own script averages over energy, so counts and shares are approximate.", "A shell's centre is the mean energy of the middle 80% of its filled states, over all its element's atoms, and its marks are the means around their 10% and 90% points. Its count includes its share of the bonds, so a formally empty shell has one too.", "Energies are from the Fermi level, and states are counted down to −17 eV. A shell may have gaps between its marks, so its centre is a mean and needn't be a level. Weight in a distant band can pull a mark far out, and the centre too.", "Densities of states are of both spins, and are converged to about 5%, except beside narrow peaks and in dips. Those at the Fermi level are averaged over about 0.1 eV, so beside a steep edge they take in its tail.", "The rest of the states lies in shells that aren't named, such as most elements' outer s, or in no orbital, as between the atoms. Most metals' empty p shells aren't projected on, so their neighbours' counts and shares take in part of that weight.", "The d shell of Sc is wide enough to take in part of the neighbours' states, so its weight in the filled states and at the Fermi level can be too high.", "These states are calculated without spin–orbit coupling, which would split Hf 5d."], "caution": "The crystal's structure or ground state is in some doubt; see the notes after the results.", "structure": {"cell": {"a": 3.26, "b": 10.323, "c": 5.694}, "sites": [["Sc", "2a", 0, 0, 0], ["Sc", "4d", 0, 0.2454, 0.3288], ["Hf", "2b", 0, 0.5, 0.9959]], "relaxed_in": "r²SCAN", "starting_structure": "a calculated one from the Alexandria database"}, "values": {"filled_shells": {"Sc 3d": {"electrons_per_atom": 1.8, "centre_eV": -0.96, "lower_mark_eV": -2.2, "upper_mark_eV": -0.2}, "Hf 5d": {"electrons_per_atom": 3.2, "centre_eV": -1.06, "lower_mark_eV": -2.3, "upper_mark_eV": -0.3}}, "states_at_the_fermi_level_per_eV_per_atom": 0.95, "mean_states_per_eV_per_atom_in_ranges_from_the_fermi_level": {"−1.5 to 0 eV": 1.24, "−0.3 to 0 eV": 1.22, "0 to 0.3 eV": 1.05, "0 to 1.5 eV": 1.38}, "shares_at_the_fermi_level_percent": {"Sc 3d": 60, "Hf 5d": 25, "the rest": 15}, "states_at_the_fermi_level_per_eV_per_atom_of_its_element": {"Sc 3d": 0.76, "Hf 5d": 0.95}}, "ground_state": {"method": "r²SCAN", "program": "our DFT code", "energy_above_hull_meV_per_atom": 38, "magnetic_order": "ferromagnetic"}, "notes_on_the_results": {"notes": ["Within 1.5 eV of the Fermi level the density of states, per eV and atom and averaged over about 0.1 eV, is highest (2.06) at the upper end of that range. Within 1.5 eV of the Fermi level it is lowest (0.85) at the lower end of that range.", "The remaining notes are on the crystal's structure and ground state.", "DFT often gives a metal weak moments that the real one lacks, so this one's may not be real."]}, "run_times": {"this_property": ["Our DFT code, r²SCAN single point with density of states (4 atoms, 11×11×11 k-mesh, 21×21×21 k-mesh for the density of states, spin-polarised): 1.8 min on 16 vCPUs (AMD EPYC)."]}}